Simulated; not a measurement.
{"formula": "In2AsP", "space_group": "I-42d", "property": "spin–orbit splittings at the band edges", "method": {"name": "r²SCAN with spin–orbit coupling", "program": "dft", "known_error": "In our tests on 11 semiconductors with no atom heavier than tellurium, r²SCAN's split-off energies were typically 5% under the measured ones (in Carrier and Wei, arXiv:cond-mat/0403409), while its gaps are usually too narrow, and its spin splittings have had only one test against measurement (Sakano et al., arXiv:1205.3005)."}, "notes": ["The bands, and so the gap, were made self-consistent with spin–orbit coupling, with no atom moved."], "caution": "The crystal's structure or ground state is in some doubt; see the notes after the results.", "values": {"r²SCAN_gap_without_the_coupling_eV": 0.61, "r²SCAN_gap_with_the_coupling_eV": 0.55, "valence_top_at": "Γ", "conduction_bottom_at": "Γ", "valence_split_off_energy_eV": 0.22, "valence_spin_splitting_meV": 0, "valence_spin_splitting_coefficient_α_eV_Å": "under 0.05", "conduction_spin_splitting_meV": 0, "conduction_spin_splitting_coefficient_α_eV_Å": "under 0.05"}, "structure": {"cell": {"a": 5.984, "c": 11.958}, "sites": [["In", "8d", 0.2606, 0.25, 0.125], ["As", "4a", 0, 0, 0], ["P", "4b", 0, 0, 0.5]], "relaxed_in": "r²SCAN+rVV10", "starting_structure": "a calculated one from the Alexandria database"}, "ground_state": {"method": "r²SCAN+rVV10", "program": "dft", "energy_above_hull_meV_per_atom": 2, "magnetic_order": "none"}, "notes_on_the_results": {"notes": ["Without the coupling, the valence edge at Γ has three levels within 14 meV. With it, the second pair of levels there lies 11 meV lower than the first, and the third 223 meV lower. That fits one threefold level which the crystal field has split, with a split-off energy of 218 meV, though the levels' orbitals weren't examined.", "Without the coupling, the conduction edge isn't a threefold level that lies clear of the other bands, so it gets no split-off energy.", "Spins at the valence edge: the band's two branches lie within 1 meV of each other. Near Γ they have no splitting that is linear in k, or one with a coefficient under 0.05 eV Å.", "Spins at the conduction edge: the band's two branches lie within 1 meV of each other. Near Γ they have no splitting that is linear in k, or one with a coefficient under 0.05 eV Å.", "The remaining notes are on the crystal's structure and ground state.", "At its size, the gap in r²SCAN+rVV10 is typically 20 to 40% too narrow, by our tests, and can be under half the real one."]}, "run_times": {"this_property": ["r²SCAN single point, 2 runs (8 atoms): 4 s (75 k-points) and 9 s (200 k-points) on 4 vCPUs (AMD EPYC).", "r²SCAN single point with band energies, 2 runs (8 atoms, 147 k-points): 8 s (bands at 3 k-points) and 14 s (bands at 70 k-points) on 4 vCPUs (AMD EPYC).", "r²SCAN+SOC single point with band energies (8 atoms, 75 k-points, with a search for the band edges): 34 s on 16 vCPUs (AMD EPYC).", "Together these used 11 vCPU-minutes."]}}